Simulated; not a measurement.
{"formula": "Mg2Ga5Al2", "space_group": "P-1", "property": "relaxed structure and formation energy", "method": {"name": "r²SCAN", "program": "dft", "known_error": "On alloys and other crystals with few anions or none in our tests, it missed measured formation enthalpies by 0.05 eV per atom and volumes by 1.5% on average. Its competing phases and elements may have used any of our builds. Put on one zero, their energies agreed within 0.13 meV per atom in nine of ten, but about one magnetic run in fifty ended in another state."}, "notes": ["The hull is built from a list of measured and predicted phases of these elements, in the same method. Most of those were relaxed by a learned potential and then loosely by DFT, which in a few left the potential's cell as it was.", "The states at the Fermi level are averaged over about 0.1 eV.", "A label such as Ga1 counts that element's sites, in the structure's order.", "The crystal's structure is within 0.1 Å of space group C2/m.", "The formation energy is relative to hcp Mg, α-Ga and fcc Al.", "Our list of phases has no other structure of this formula, so none was compared."], "values": {"formation_energy_eV_per_atom": 0.038, "energy_above_hull_meV_per_atom": 145, "cohesive_energy_eV_per_atom": 2.72, "band_gap_eV": 0.0, "states_at_fermi_level_per_eV_per_atom": 0.34, "unenhanced_sommerfeld_coefficient_mJ_per_K2_per_mol_of_atoms": 0.79, "density_g_per_cm3": 4.43, "volume_Å3_per_atom": 18.8, "magnetic_order": "none", "dimensions_of_bonding": 3, "is_polar": false, "nearest_neighbours_Å": {"Ga–Al": 2.6, "Mg–Ga": 2.77}, "neighbours": {"Mg": "6 Ga at 2.77 to 3.00 Å, 4 Mg (2 at 3.01, 1 at 3.07 and 1 at 3.08 Å) and 2 Al at 3.03 and 3.04 Å [cuboctahedron]", "Ga1": "4 Mg at 2.77 Å, 2 Al at 2.77 Å and 6 Ga (2 at 3.01, 2 at 3.18 and 2 at 3.19 Å) [cuboctahedron]", "Ga2": "2 Al at 2.71 Å, 3 Mg (2 at 2.87 and 1 at 3.00 Å) and 6 Ga at 2.88 to 3.19 Å", "Ga3": "3 Al (1 at 2.60 and 2 at 2.84 Å), 1 Mg at 2.79 Å and 4 Ga (1 at 2.88, 1 at 2.89 and 2 at 3.01 Å)", "Al": "6 Ga at 2.60 to 2.84 Å, 2 Al at 3.01 Å and 2 Mg at 3.03 and 3.04 Å"}, "lowest_mixture_of_other_formulas": [{"formula": "Mg2Ga5", "space_group": "I4/mmm", "share_of_atoms": 0.778, "formation_energy_eV_per_atom": -0.137, "structure_is_from": "the Materials Project"}, {"formula": "Al", "share_of_atoms": 0.222}], "energy_above_that_mixture_meV_per_atom": 145}, "structure": {"cell": {"a": 3.012, "b": 6.376, "c": 9.527, "alpha": 102.92, "beta": 98.91, "gamma": 103.51}, "sites": [["Mg", "2i", 0.3997, 0.698, 0.1023], ["Ga", "1a", 0, 0, 0], ["Ga", "2i", 0.1862, 0.599, 0.7721], ["Ga", "2i", 0.4125, 0.2284, 0.5917], ["Al", "2i", 0.1941, 0.0871, 0.3047]], "relaxed_in": "r²SCAN", "before_relaxation": {"source": "a calculated one from the Alexandria database", "space_group": "P-1", "cell": {"a": 2.958, "b": 6.433, "c": 9.83, "alpha": 103.28, "beta": 98.23, "gamma": 102.25}, "sites": [["Mg", "2i", 0.4009, 0.6946, 0.1046], ["Ga", "1a", 0, 0, 0], ["Ga", "2i", 0.1991, 0.6126, 0.778], ["Ga", "2i", 0.4193, 0.2443, 0.5873], ["Al", "2i", 0.1817, 0.0733, 0.3063]]}}, "notes_on_the_results": {"notes": ["DFT reaches this structure both by itself and after a learned potential has taken the relaxation's first steps. No distortion of lower symmetry was looked for, except any that an order of spins or orbitals brings, so the crystal may be unstable against one.", "No moments survive from a start with parallel spins."]}, "run_times": {"relaxation_and_ground_state": ["The learned potential PET-MAD, first guess at the structure, which DFT may not use (9 atoms): 11 s on 4 vCPUs (Intel Xeon).", "r²SCAN single point, 3 runs (9 atoms): from 18 s (210 k-points, light settings) to 66 s (64 k-points, spin-polarised) on 4 vCPUs (Intel Xeon), summing to 1.8 min.", "r²SCAN single point (9 atoms, 210 k-points, spin-polarised, light settings): 10 s on 16 vCPUs (Intel Xeon).", "r²SCAN relaxation, 3 runs (9 atoms): from 7 s (96 k-points, 6 steps) to 20 s (624 k-points, 6 steps) on 16 vCPUs, summing to 36 s.", "r²SCAN single point with band energies (9 atoms, 264 k-points, bands at 775 k-points): 18 s on 16 vCPUs (Intel Xeon).", "Together these used 25 vCPU-minutes."]}}